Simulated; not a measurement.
{"formula": "Cs2CdMnBr6", "space_group": "R-3m", "property": "orbital make-up of the electronic states", "method": {"name": "r²SCAN+U+rVV10 (U = 1.7 eV on Mn), with Löwdin's projections of the states", "program": "our DFT code", "known_error": "In our tests on eleven compounds of Cr to Ni, VASP's U, which acts on other orbitals than our DFT code's, gave the d states 1 to 9 points more of the valence edge, in one made the lowest empty state another band's, and moved the d states' centre up by up to 0.4 eV and the anion's p down by up to 0.6 in the five where those were compared, while another choice of orbitals often changes a share by 10 to 60% of itself."}, "notes": ["Our DFT code projects the states on free atoms' orbitals, made orthogonal by Löwdin's method, and our own script averages over energy, so counts and shares are approximate.", "A shell's centre is the mean energy of the middle 80% of its filled states, over all its element's atoms, and its marks are the means around their 10% and 90% points. Its count includes its share of the bonds, so a formally empty shell has one too.", "In our tests against measurement (in arXiv:1505.05245 and arXiv:2007.11150), r²SCAN put the d states of Zn and Cd 1.6 to 3.2 eV too high.", "Energies are from the valence-band top, and states are counted down to −12 eV, or −17 for Cs 5p, Cd 4d and Br 4p. A shell may have gaps between its marks, so its centre is a mean and needn't be a level. Weight in a distant band can pull a mark far out, and the centre too.", "The U lowers the filled states of the shell that it acts on and raises the empty ones, so these figures depend on its size.", "The shares of the highest filled and the lowest empty state are means over any states that are degenerate with them. Those within 0.3 eV can differ, since a flatter band nearby can outweigh that state.", "The empty d shell of Cs isn't projected on, so the other atoms' shares take in part of that weight.", "These states are calculated without spin–orbit coupling, which would split Br 4p and Cs 5p.", "The remaining notes are on the crystal's structure and ground state.", "In our tests on five chlorides and bromides, the gap in r²SCAN with a U was up to 1.5 eV too narrow.", "r²SCAN+U+rVV10 can choose the wrong magnetic order, or give one to a crystal that really has none."], "caution": "Some of these results are doubtful; see the notes after them.", "values": {"filled_shells": {"Cs 5p": {"electrons_per_atom": 6.0, "centre_eV": -6.97, "lower_mark_eV": -7.0, "upper_mark_eV": -6.9}, "Cd 4d": {"electrons_per_atom": 10.0, "centre_eV": -7.63, "lower_mark_eV": -7.7, "upper_mark_eV": -7.4}, "Mn 3d": {"electrons_per_atom": 5.2, "centre_eV": -3.21, "lower_mark_eV": -4.0, "upper_mark_eV": -1.1}, "Br 4p": {"electrons_per_atom": 5.7, "centre_eV": -1.69, "lower_mark_eV": -3.6, "upper_mark_eV": -0.7}}, "shares_within_0.3_eV_of_the_valence_band_top_percent": {"Br 4p": 77, "Mn 3d": 20, "Cd 4d": 1, "the rest": 2}, "shares_within_0.3_eV_of_the_conduction_band_bottom_percent": {"Br 4p": 15, "the rest": 84}, "shares_of_the_highest_filled_state_percent": {"Br 4p": 79, "Mn 3d": 20, "the rest": 1}, "shares_of_the_lowest_empty_state_percent": {"Br 4p": 12, "the rest": 88}}, "structure": {"cell": {"a": 7.66, "c": 38.475}, "sites": [["Cs", "6c", 0, 0, 0.1245], ["Cs", "6c", 0, 0, 0.2915], ["Cd", "6c", 0, 0, 0.4142], ["Mn", "3a", 0, 0, 0], ["Mn", "3b", 0, 0, 0.5], ["Br", "18h", 0.1645, 0.8355, 0.4585], ["Br", "18h", 0.1635, 0.8365, 0.0403]], "relaxed_in": "r²SCAN+U+rVV10 (U = 1.7 eV on Mn)", "starting_structure": "a calculated one from the Alexandria database"}, "ground_state": {"method": "r²SCAN+U+rVV10", "program": "our DFT code", "energy_above_hull_meV_per_atom": 11, "magnetic_order": "antiferromagnetic"}, "notes_on_the_results": {"notes": ["The highest energy at which Cs 5p holds most of the states is −6.87 eV, and the next band begins 1.85 eV above that.", "The rest of the states lies in shells that aren't named, such as most elements' outer s, or in no orbital, as between the atoms. At the conduction-band bottom it is so large that the named shells are a poor description. Most metals' empty p shells aren't projected on, so their neighbours' counts and shares take in part of that weight."]}, "run_times": {"this_property": ["Our DFT code, r²SCAN+U+rVV10 single point with density of states (40 atoms, 36 k-points, 200-point k-mesh for the density of states, spin-polarised): 11 min on 16 vCPUs (Intel Xeon)."]}}